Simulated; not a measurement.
{"formula": "Tl2MnSb2Se6", "space_group": "C2/m", "property": "plasma frequency and Fermi velocity", "method": {"name": "r²SCAN+rVV10", "program": "The DFT code and BoltzTraP2 26.3.1", "known_error": "In our tests on 28 metals, its plasma frequencies missed the measured ones by 13% in the median and were mostly too high, most of all in the magnets Fe and FeSn, at 1.7 and 2.6 times the measured."}, "notes": ["BoltzTraP2 interpolated the bands from 4172 irreducible k-points. The sums over the Fermi surface are at 300 K, without spin–orbit coupling. The plasma frequency is Drude's, unscreened. All electrons are taken to have one mean free path λ, which isn't calculated. Correlations that make electrons heavier are left out.", "These are the figures of the magnetic order that is given, and can change much with that order.", "The remaining notes are on the crystal's structure and ground state.", "Without a U, r²SCAN+rVV10 can turn an insulating sulfide or selenide with moments into a metal, as r²SCAN did GaV₄S₈ in our tests, though most such metals had no gap in HSE06 either.", "r²SCAN+rVV10 can give a metal moments that are too large, or that the real one lacks, and can choose the wrong order."], "values": {"plasma_frequency_eV": 2.02, "rms_fermi_velocity_1e5_m_per_s": 3.09, "resistivity_times_mean_free_path_1e-16_ohm_m2": 40.0, "lowest_plasma_frequency_eV": 1.79, "highest_plasma_frequency_eV": 2.21, "resistivity_times_mean_free_path_along_best_axis_1e-16_ohm_m2": 33.1, "resistivity_times_mean_free_path_along_worst_axis_1e-16_ohm_m2": 50.6, "spin_polarisation_of_current_percent": 65}, "structure": {"cell": {"a": 6.826, "b": 11.846, "c": 7.836, "beta": 108.39}, "sites": [["Tl", "4g", 0, 0.1762, 0], ["Mn", "2c", 0, 0, 0.5], ["Sb", "4h", 0, 0.3311, 0.5], ["Se", "4i", 0.2381, 0, 0.2959], ["Se", "8j", 0.2321, 0.1519, 0.7079]], "relaxed_in": "r²SCAN+rVV10", "starting_structure": "a calculated one from the Alexandria database"}, "ground_state": {"method": "r²SCAN+rVV10", "program": "dft", "energy_above_hull_meV_per_atom": 51, "magnetic_order": "ferromagnetic"}, "notes_on_the_results": {"notes": ["The plasma frequency is 2.21 eV along b, 2.05 at 10° from the normal to the bc plane and 1.79 at 10° from c, with a root mean square of 2.02.", "The resistivity times λ is 33.1 × 10⁻¹⁶ Ω m² along b, 40.1 at 2° from the normal to the bc plane and 50.6 at 2° from c, with a harmonic mean of 40.0.", "The mean plasma frequency is 1.84 eV for the majority spin and 0.85 eV for the minority spin, which add in squares. In these sums the two spins have 0.36 and 0.09 states per eV and atom, with root-mean-square velocities of 3.14 and 2.90 × 10⁵ m/s. With one relaxation time, the current's spin polarisation is 65%, in favour of the majority spin."]}, "run_times": {"this_property": ["r²SCAN+rVV10 single point with band energies, 15 runs (11 atoms, 360 k-points, spin-polarised): from 43 s (bands at 77 k-points) to 2.7 min (bands at 320 k-points) on 16 vCPUs (Intel Xeon), summing to 28 min.", "BoltzTraP2, band interpolation and Boltzmann transport, 4 runs (11 atoms, 8 bands): from 3 s (77 irreducible k-points) to 13 s (1,430 irreducible k-points) on 4 vCPUs (AMD EPYC), summing to 23 s.", "BoltzTraP2, band interpolation and Boltzmann transport (11 atoms, 8 bands, 4,172 irreducible k-points): 42 s on 32 vCPUs (Intel Xeon).", "Together these used 7.8 vCPU-hours."]}}